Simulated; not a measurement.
{"formula": "MgZn3O4", "space_group": "Pmn2_1", "property": "a calculation that gave no result", "of": {"calculation": "a search for hops in a learned potential", "settings": {"ion": "O", "by": "interstitial"}}, "method": {"name": "a search for hops in a learned potential, for the crystal as relaxed in r²SCAN", "program": "UPET 0.3.1, and the DFT code"}, "notes": ["The remaining notes are on the crystal's structure and ground state.", "The gap of an oxide of Zn, Cd, In or tetravalent Sn in r²SCAN is often half the real one."], "structure": {"cell": {"a": 6.486, "b": 5.617, "c": 5.187}, "sites": [["Mg", "2a", 0, 0.1659, 0], ["Zn", "2a", 0, 0.8307, 0.4997], ["Zn", "4b", 0.2499, 0.3342, 0.5], ["O", "2a", 0, 0.1657, 0.6195], ["O", "2a", 0, 0.8339, 0.1175], ["O", "4b", 0.2487, 0.3326, 0.1178]], "relaxed_in": "r²SCAN", "starting_structure": "a calculated one from the Alexandria database"}, "ground_state": {"method": "r²SCAN", "program": "dft", "energy_above_hull_meV_per_atom": 24, "magnetic_order": "none"}, "notes_on_the_results": {"notes": ["No barrier is given for interstitial O, since the search in the learned potential failed to reach the saddle of a hop that may decide the barrier, and a second search, in PET-OMat, gave no sound path either. So DFT had no sound path to calculate. The search ran in the learned potential PET-MAD, in a supercell of 64 atoms that repeats every 10.0 Å, with the crystal's lattice held. The interstitial and its saddles were then relaxed again in a cell of 256 atoms (15.3 Å), whose energies are given. The potential has no notion of charge. The interstitial can rest in several forms. Form A is a pair of O atoms 1.51 Å apart that share one O1 site. Form B, which is as low, is a pair of O atoms 1.51 Å apart that share one O2 site. Form C, which is as low, is a pair of O atoms 1.51 Å apart that share one O1 site. Form D, which is 0.02 eV higher, is at (0.43, 0.16, 0.47), with 1 Zn at 1.92 Å, 1 Mg at 1.97 Å and 1 O at 1.49 Å. Energies are counted from the interstitial's lowest form. The interstitial's lowest hops are one from form B to form D, in which 2 atoms move, but not in step, by 1.01 and 0.81 Å, with its saddle at 0.08 eV; one from form A to form A, of 1.22 Å along a, at 0.09 eV; one from form A to form C, of 1.25 Å along ⟨120⟩, at 0.10 eV; one from form B to form C, in which 3 atoms move together, by 1.72, 0.82 and 0.81 Å, at 1.12 eV; one from form A to form D, in which 3 atoms move together, by 3.24, 0.89 and 0.84 Å, at 1.12 eV. Of 40 candidate hops, 23 were followed to a saddle. The search dropped 2 of the 40 beforehand, for lying over about 5 eV halfway or for sliding to another resting place. As the potential relaxes them, without DFT, the hops that it followed to a saddle cross the crystal along a at 1.12 eV, which is at best an upper limit. That figure doesn't count as a value. Halfway along, and roughly relaxed by the potential in the smaller cell, one hop whose saddle wasn't reached lies at 0.44 eV. The search broke down there, so that is no result. Its band had its highest image at 1.80 eV when given up, which is no result either. The search was then repeated with PET-OMat as the potential. As the potential relaxes them, without DFT, the hops that it followed to a saddle cross the crystal along a at 0.36 eV, which fails a check and may be far off. That figure doesn't count as a value. Halfway along, and roughly relaxed by the potential in the smaller cell, one hop whose saddle wasn't reached lies at 0.40 eV. The search broke down there, so that is no result. Its band had its highest image at 16.05 eV when given up, which is no result either. Every barrier, place, length and energy here, but the perfect crystal's, comes from structures that the learned potential relaxed and DFT didn't. Fixed settings of the search for hops, unless a run says otherwise: BFGS relaxes the defect's forms to 0.015 eV/Å or for 150 steps, whichever comes first. Each hop is first relaxed halfway along, in up to 5 of the roomiest ways past the atoms in between. Only hops that may bear on a barrier, and a few more, get a band, by one of those ways. Another way gets one only if its middle lies below that band's top, so a lower way can be missed. A band starts with 5 to 9 images between its ends, and has springs of 1 eV/Å² and the improved tangent. FIRE moves it to 0.3 eV/Å or for 25 steps, and then, with its top image climbing and looser limits for the others, to 0.04 eV/Å or for 80 steps. A band that passes a resting place is split there. A top image that hasn't settled is then moved on its own, by BFGS. A hop is given up if its ends relax to other places, if over 0.12 eV/Å is left on its top image, or if an atom jumps over 2.2 Å between images. In a larger cell BFGS relaxes each form and saddle to 0.01 eV/Å or for 110 steps, with a saddle kept from moving along its unstable mode, or along its band if none is found. It counts as lost there if its fastest atom's distance to one of its 4 nearest neighbours changes by over 0.3 Å. Any band still running 120 minutes into the search is stopped, and so is any relaxation at 180 minutes. Fixed settings of the denser bands in PET-MAD: up to 12 hops that still have no saddle, and may decide the easiest path or the barrier that was asked for, get such bands from two starts, and keep the lower. Those have 7 to 35 images between their ends, whatever number the run has set, and springs of 5 eV/Å². FIRE moves them whole for up to 250 steps, and only then do their top images climb, by BFGS. They are given up 220 minutes into the search, and in this potential the search's other two limits on time are 180 minutes longer than usual. Within one search, any second potential only recalculates the energies, with no atom moved, and its figures aren't given here."]}, "run_times": {"this_calculation": ["The learned potential PET-MAD, relaxations and nudged elastic bands for an interstitial's hops, then single points of the smaller cell in PET-OMat (65 atoms, at least 23 paths, minima and saddles relaxed again with 257 atoms): 4.6 h on 16 vCPUs (AMD EPYC).", "The learned potential PET-OMat, relaxations and nudged elastic bands for an interstitial's hops, then single points of the smaller cell in PET-MAD (65 atoms, at least 22 paths, minima and saddles relaxed again with 257 atoms): 4.3 h on 16 vCPUs (AMD EPYC).", "Together these used 141 vCPU-hours."]}}